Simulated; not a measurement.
{"series": "Core levels of the products of the adsorption of NF3 on bare oxides", "what_changes": "the oxide", "about": "These values are gathered from the members' own records, and the series may have further members that aren't given here. A pair of members is compared in the methods that have both. The methods disagree on it if two put it in opposite orders, each by more than any stated margin, and it's otherwise too close to tell if one is within that margin. Signs are counted likewise. A percentage is null where the mean size is within the margin. Agreement between methods doesn't show that they're right.", "quantities": [{"quantity": "F 1s binding energy from the clean face's vacuum level, in eV", "methods_and_checks": ["Plane-wave PAW DFT in VASP 6.6.1, as the difference of total energies with and without a core hole, corrected on a surface for the hole's periodic images. Each functional takes the same structure, which r²SCAN+rVV10 in our DFT code relaxed, mostly from a learned potential's proposal. Each element's binding energies are tied to one measured line, so the functionals' agreement on their size shows little, and it's their changes between members that test them. The runs have a frozen core, and on our test molecules r²SCAN's 2p shifts of Al, Si, P and S were on average 6 to 7% larger than all-electron PySCF's, by up to 0.6 eV, and some metals' were off by as large a share or more. A small shift whose initial- and final-state parts nearly cancel can be off by a larger one. A member with unlike atoms of an element gives the sort that its note names. Unless the quantity names an element, that atom can be of another element from one member to the next, as the one that binds comes first. Outside metals each face has its own zero, its vacuum level, so a change of binding energy between faces includes that of their potentials, and spectra wouldn't show it as it stands. Members can differ in their site and coverage, and their own records have the known errors."], "members": [{"member": "bare MgO(100)", "note": "1s of F in FN, bonded to N, and to Mg of the surface; its own record has a doubt; its sort is unchecked against measurements. Its energy was slow to settle, probably as electrons drifted into a level that the hole pulls down, so every functional's value may include some or all of that transfer.", "r²SCAN": 689.48, "HSE06": 689.54, "PBEsol": 689.47}, {"member": "bare α-Al₂O₃(0001)", "note": "1s of F, bonded to Al of the surface; its sort is unchecked against measurements", "r²SCAN": 689.37, "HSE06": 689.38, "PBEsol": 689.39}, {"member": "bare anatase TiO₂(101)", "note": "1s of F, bonded to 2 Ti of the surface; its sort is unchecked against measurements", "r²SCAN": 690.53, "HSE06": 690.57, "PBEsol": 690.44}, {"member": "bare Cu₂O(111)", "note": "1s of F, bonded to 2 Cu of the surface; its own record has a doubt; its sort is unchecked against measurements. Its energy was slow to settle, probably as electrons drifted into a level that the hole pulls down, so every functional's value may include some or all of that transfer.", "r²SCAN": 687.63, "HSE06": 687.68}, {"member": "bare wurtzite ZnO(10-10)", "note": "1s of F, bonded to 2 Zn of the surface; its sort is unchecked against measurements", "r²SCAN": 688.95, "HSE06": 688.88, "PBEsol": 688.95}, {"member": "bare β-Ga₂O₃(010)", "note": "1s of F, bonded to 2 Ga of the surface; its sort is unchecked against measurements", "r²SCAN": 691.18, "HSE06": 691.13, "PBEsol": 691.04}, {"member": "bare monoclinic ZrO₂(-111)", "note": "1s of F, bonded to 2 Zr of the surface; its sort is unchecked against measurements", "r²SCAN": 690.09, "HSE06": 690.11, "PBEsol": 690.05}, {"member": "bare bixbyite In₂O₃(111)", "note": "1s of F, bonded to 2 In of the surface; the mean of 2 at 688.94 and 1 at 689.66 in r²SCAN; its sort is unchecked against measurements", "r²SCAN": 689.18, "HSE06": 689.07, "PBEsol": 689.13}, {"member": "bare hexagonal La₂O₃(0001)", "note": "1s of F, bonded to 3 La of the surface; the mean of 2 at 688.09 and 1 at 689.14 in r²SCAN; its own record has a doubt; its sort is unchecked against measurements. At least one line's energy was slow to settle, as La₂O₃'s is without a hole too.", "r²SCAN": 688.44, "HSE06": 688.39, "PBEsol": 688.47}, {"member": "bare monoclinic HfO₂(-111)", "note": "1s of F, bonded to 2 Hf of the surface; its sort is unchecked against measurements", "r²SCAN": 690.41, "HSE06": 690.37, "PBEsol": 690.39}], "agreement": {"margin": 0.1, "all methods": {"on_each_member's_sign": {"agree": 10, "disagree": 0}, "on_each_pair's_order": {"agree": 43, "disagree": 0, "too_close_to_tell": 2}}, "HSE06 against r²SCAN": {"on_each_member's_sign": {"agree": 10, "disagree": 0}, "on_each_pair's_order": {"agree": 45, "disagree": 0}, "mean_difference": -0.014, "mean_absolute_difference_as_percent_of_the_mean_size": 0.0, "mean_absolute_difference_in_changes_between_members_as_percent_of_their_mean_size": 5.4}, "PBEsol against r²SCAN": {"on_each_member's_sign": {"agree": 9, "disagree": 0}, "on_each_pair's_order": {"agree": 34, "disagree": 0, "too_close_to_tell": 2}, "mean_difference": -0.0333, "mean_absolute_difference_as_percent_of_the_mean_size": 0.0, "mean_absolute_difference_in_changes_between_members_as_percent_of_their_mean_size": 6.0}}}, {"quantity": "shift from free NF3's F bonded to N, in eV", "methods_and_checks": ["Plane-wave PAW DFT in VASP 6.6.1, as the difference of total energies with and without a core hole, corrected on a surface for the hole's periodic images. Each functional takes the same structure, which r²SCAN+rVV10 in our DFT code relaxed, mostly from a learned potential's proposal. Each element's binding energies are tied to one measured line, so the functionals' agreement on their size shows little, and it's their changes between members that test them. The runs have a frozen core, and on our test molecules r²SCAN's 2p shifts of Al, Si, P and S were on average 6 to 7% larger than all-electron PySCF's, by up to 0.6 eV, and some metals' were off by as large a share or more. A small shift whose initial- and final-state parts nearly cancel can be off by a larger one. A member with unlike atoms of an element gives the sort that its note names. Unless the quantity names an element, that atom can be of another element from one member to the next, as the one that binds comes first. Outside metals each face has its own zero, its vacuum level, so a change of binding energy between faces includes that of their potentials, and spectra wouldn't show it as it stands. Members can differ in their site and coverage, and their own records have the known errors."], "members": [{"member": "bare MgO(100)", "note": "1s of F in FN, bonded to N, and to Mg of the surface; counted from free NF3's F bonded to N; its own record has a doubt; its sort is unchecked against measurements. Its energy was slow to settle, probably as electrons drifted into a level that the hole pulls down, so every functional's value may include some or all of that transfer.", "r²SCAN": -5.31, "HSE06": -5.31, "PBEsol": -5.3}, {"member": "bare α-Al₂O₃(0001)", "note": "1s of F, bonded to Al of the surface; counted from free NF3's F bonded to N; its sort is unchecked against measurements", "r²SCAN": -5.43, "HSE06": -5.47, "PBEsol": -5.38}, {"member": "bare anatase TiO₂(101)", "note": "1s of F, bonded to 2 Ti of the surface; counted from free NF3's F bonded to N; its sort is unchecked against measurements", "r²SCAN": -4.27, "HSE06": -4.28, "PBEsol": -4.33}, {"member": "bare Cu₂O(111)", "note": "1s of F, bonded to 2 Cu of the surface; counted from free NF3's F bonded to N; its own record has a doubt; its sort is unchecked against measurements. Its energy was slow to settle, probably as electrons drifted into a level that the hole pulls down, so every functional's value may include some or all of that transfer.", "r²SCAN": -7.17, "HSE06": -7.17}, {"member": "bare wurtzite ZnO(10-10)", "note": "1s of F, bonded to 2 Zn of the surface; counted from free NF3's F bonded to N; its sort is unchecked against measurements", "r²SCAN": -5.84, "HSE06": -5.97, "PBEsol": -5.82}, {"member": "bare β-Ga₂O₃(010)", "note": "1s of F, bonded to 2 Ga of the surface; counted from free NF3's F bonded to N; its sort is unchecked against measurements", "r²SCAN": -3.61, "HSE06": -3.72, "PBEsol": -3.73}, {"member": "bare monoclinic ZrO₂(-111)", "note": "1s of F, bonded to 2 Zr of the surface; counted from free NF3's F bonded to N; its sort is unchecked against measurements", "r²SCAN": -4.71, "HSE06": -4.74, "PBEsol": -4.72}, {"member": "bare bixbyite In₂O₃(111)", "note": "1s of F, bonded to 2 In of the surface; the mean of 2 at -5.86 and 1 at -5.13 in r²SCAN; counted from free NF3's F bonded to N; its sort is unchecked against measurements", "r²SCAN": -5.62, "HSE06": -5.78, "PBEsol": -5.64}, {"member": "bare hexagonal La₂O₃(0001)", "note": "1s of F, bonded to 3 La of the surface; the mean of 2 at -6.71 and 1 at -5.66 in r²SCAN; counted from free NF3's F bonded to N; its own record has a doubt; its sort is unchecked against measurements. At least one line's energy was slow to settle, as La₂O₃'s is without a hole too.", "r²SCAN": -6.36, "HSE06": -6.46, "PBEsol": -6.3}, {"member": "bare monoclinic HfO₂(-111)", "note": "1s of F, bonded to 2 Hf of the surface; counted from free NF3's F bonded to N; its sort is unchecked against measurements", "r²SCAN": -4.38, "HSE06": -4.48, "PBEsol": -4.38}], "agreement": {"margin": 0.1, "all methods": {"on_each_member's_sign": {"agree": 10, "disagree": 0}, "on_each_pair's_order": {"agree": 43, "disagree": 0, "too_close_to_tell": 2}}, "HSE06 against r²SCAN": {"on_each_member's_sign": {"agree": 10, "disagree": 0}, "on_each_pair's_order": {"agree": 45, "disagree": 0}, "mean_difference": -0.068, "mean_absolute_difference_as_percent_of_the_mean_size": 1.3, "mean_absolute_difference_in_changes_between_members_as_percent_of_their_mean_size": 5.5}, "PBEsol against r²SCAN": {"on_each_member's_sign": {"agree": 9, "disagree": 0}, "on_each_pair's_order": {"agree": 34, "disagree": 0, "too_close_to_tell": 2}, "mean_difference": -0.00778, "mean_absolute_difference_as_percent_of_the_mean_size": 0.8, "mean_absolute_difference_in_changes_between_members_as_percent_of_their_mean_size": 6.1}}}, {"quantity": "shift from the substrate's own line, of a surface atom that the species has changed, in eV", "methods_and_checks": ["Plane-wave PAW DFT in VASP 6.6.1, as the difference of total energies with and without a core hole, corrected on a surface for the hole's periodic images. Each functional takes the same structure, which r²SCAN+rVV10 in our DFT code relaxed, mostly from a learned potential's proposal. Each element's binding energies are tied to one measured line, so the functionals' agreement on their size shows little, and it's their changes between members that test them. The runs have a frozen core, and on our test molecules r²SCAN's 2p shifts of Al, Si, P and S were on average 6 to 7% larger than all-electron PySCF's, by up to 0.6 eV, and some metals' were off by as large a share or more. A small shift whose initial- and final-state parts nearly cancel can be off by a larger one. A member with unlike atoms of an element gives the sort that its note names. Unless the quantity names an element, that atom can be of another element from one member to the next, as the one that binds comes first. Outside metals each face has its own zero, its vacuum level, so a change of binding energy between faces includes that of their potentials, and spectra wouldn't show it as it stands. Members can differ in their site and coverage, and their own records have the known errors."], "members": [{"member": "bare MgO(100)", "note": "2p3/2 of surface Mg bonded to 5 O, and to F of the species; the mean of 2 at 0.56 and 1 at 0.99 in r²SCAN; its sort is unchecked against measurements", "r²SCAN": 0.7, "HSE06": 0.77, "PBEsol": 0.7}, {"member": "bare anatase TiO₂(101)", "note": "2p3/2 of surface Ti bonded to 5 O, and to F of the species; its sort is unchecked against measurements", "r²SCAN": 0.27, "HSE06": 0.27, "PBEsol": 0.27}, {"member": "bare Cu₂O(111)", "note": "1s of surface O bonded to N of the species; its own record has a doubt; its sort is unchecked against measurements. Its energy was slow to settle, probably as electrons drifted into a level that the hole pulls down, so every functional's value may include some or all of that transfer.", "r²SCAN": 4.11, "HSE06": 5.24}, {"member": "bare wurtzite ZnO(10-10)", "note": "2p3/2 of surface Zn bonded to 3 O, and to F of the species; the mean of 2 at 0.21 and 1 at 0.73 in r²SCAN; its sort is unchecked against measurements", "r²SCAN": 0.38, "HSE06": 0.41, "PBEsol": 0.36}, {"member": "bare β-Ga₂O₃(010)", "note": "2p3/2 of surface Ga bonded to 2 O, and to 2 F of the species; its sort is unchecked against measurements", "r²SCAN": 1.28, "HSE06": 1.35, "PBEsol": 1.19}, {"member": "bare monoclinic ZrO₂(-111)", "note": "3d5/2 of surface Zr bonded to 6 O, and to F of the species; its sort is unchecked against measurements", "r²SCAN": 0.22, "HSE06": 0.24, "PBEsol": 0.2}, {"member": "bare bixbyite In₂O₃(111)", "note": "3d5/2 of surface In bonded to 4 O, and to F of the species; its sort is unchecked against measurements", "r²SCAN": 0.37, "HSE06": 0.38, "PBEsol": 0.36}, {"member": "bare hexagonal La₂O₃(0001)", "note": "1s of surface O bonded to N of the species; its own record has a doubt; its sort is unchecked against measurements. Its energy was slow to settle, as La₂O₃'s is without a hole too.", "r²SCAN": 4.25, "HSE06": 4.72, "PBEsol": 3.97}, {"member": "bare monoclinic HfO₂(-111)", "note": "4f7/2 of surface Hf bonded to 6 O, and to F of the species; its sort is unchecked against measurements", "r²SCAN": 0.17, "HSE06": 0.17, "PBEsol": 0.17}], "agreement": {"margin": 0.1, "all methods": {"on_each_member's_sign": {"agree": 9, "disagree": 0}, "on_each_pair's_order": {"agree": 29, "disagree": 1, "too_close_to_tell": 6}}, "HSE06 against r²SCAN": {"on_each_member's_sign": {"agree": 9, "disagree": 0}, "on_each_pair's_order": {"agree": 30, "disagree": 1, "too_close_to_tell": 5}, "mean_difference": 0.2, "mean_absolute_difference_as_percent_of_the_mean_size": 15.3, "mean_absolute_difference_in_changes_between_members_as_percent_of_their_mean_size": 20.1}, "PBEsol against r²SCAN": {"on_each_member's_sign": {"agree": 8, "disagree": 0}, "on_each_pair's_order": {"agree": 22, "disagree": 0, "too_close_to_tell": 6}, "mean_difference": -0.0525, "mean_absolute_difference_as_percent_of_the_mean_size": 5.5, "mean_absolute_difference_in_changes_between_members_as_percent_of_their_mean_size": 7.1}}}, {"quantity": "N 1s binding energy from the clean face's vacuum level, in eV", "methods_and_checks": ["Plane-wave PAW DFT in VASP 6.6.1, as the difference of total energies with and without a core hole, corrected on a surface for the hole's periodic images. Each functional takes the same structure, which r²SCAN+rVV10 in our DFT code relaxed, mostly from a learned potential's proposal. Each element's binding energies are tied to one measured line, so the functionals' agreement on their size shows little, and it's their changes between members that test them. The runs have a frozen core, and on our test molecules r²SCAN's 2p shifts of Al, Si, P and S were on average 6 to 7% larger than all-electron PySCF's, by up to 0.6 eV, and some metals' were off by as large a share or more. A small shift whose initial- and final-state parts nearly cancel can be off by a larger one. A member with unlike atoms of an element gives the sort that its note names. Unless the quantity names an element, that atom can be of another element from one member to the next, as the one that binds comes first. Outside metals each face has its own zero, its vacuum level, so a change of binding energy between faces includes that of their potentials, and spectra wouldn't show it as it stands. Members can differ in their site and coverage, and their own records have the known errors."], "members": [{"member": "bare Cu₂O(111)", "note": "1s of N, bonded to O of the surface; its own record has a doubt; its sort is unchecked against measurements. Its energy was slow to settle, probably as electrons drifted into a level that the hole pulls down, so every functional's value may include some or all of that transfer.", "r²SCAN": 406.78, "HSE06": 408.35}, {"member": "bare wurtzite ZnO(10-10)", "note": "1s of N in FN, bonded to F, and to O of the surface; its own record has a doubt; its sort is unchecked against measurements. Its energy was slow to settle, probably as electrons drifted into a level that the hole pulls down, so every functional's value may include some or all of that transfer. Its values, but for PBEsol's, are from a second start, which stops sooner, with less transfer of electrons, and where a transfer is real the first may be the better.", "r²SCAN": 407.8, "HSE06": 408.99, "PBEsol": 407.6}, {"member": "bare β-Ga₂O₃(010)", "note": "1s of N, bonded to O of the surface; its own record has a doubt; its sort is unchecked against measurements. Its energy was slow to settle, probably as electrons drifted into a level that the hole pulls down, so every functional's value may include some or all of that transfer. Its values, but for PBEsol's, are from a second start, which stops sooner, with less transfer of electrons, and where a transfer is real the first may be the better.", "r²SCAN": 409.47, "HSE06": 410.39, "PBEsol": 409.12}, {"member": "bare hexagonal La₂O₃(0001)", "note": "1s of N, bonded to 2 O and La of the surface; its own record has a doubt; its sort is unchecked against measurements. Its energy was slow to settle, as La₂O₃'s is without a hole too.", "r²SCAN": 407.18, "HSE06": 407.96, "PBEsol": 407.17}], "agreement": {"margin": 0.1, "all methods": {"on_each_member's_sign": {"agree": 4, "disagree": 0}, "on_each_pair's_order": {"agree": 5, "disagree": 1}}, "HSE06 against r²SCAN": {"on_each_member's_sign": {"agree": 4, "disagree": 0}, "on_each_pair's_order": {"agree": 5, "disagree": 1}, "mean_difference": 1.11, "mean_absolute_difference_as_percent_of_the_mean_size": 0.3, "mean_absolute_difference_in_changes_between_members_as_percent_of_their_mean_size": 30.4}, "PBEsol against r²SCAN": {"on_each_member's_sign": {"agree": 3, "disagree": 0}, "on_each_pair's_order": {"agree": 3, "disagree": 0}, "mean_difference": -0.187, "mean_absolute_difference_as_percent_of_the_mean_size": 0.0, "mean_absolute_difference_in_changes_between_members_as_percent_of_their_mean_size": 14.8}}}, {"quantity": "shift from free NF3's N bonded to 3 F, in eV", "methods_and_checks": ["Plane-wave PAW DFT in VASP 6.6.1, as the difference of total energies with and without a core hole, corrected on a surface for the hole's periodic images. Each functional takes the same structure, which r²SCAN+rVV10 in our DFT code relaxed, mostly from a learned potential's proposal. Each element's binding energies are tied to one measured line, so the functionals' agreement on their size shows little, and it's their changes between members that test them. The runs have a frozen core, and on our test molecules r²SCAN's 2p shifts of Al, Si, P and S were on average 6 to 7% larger than all-electron PySCF's, by up to 0.6 eV, and some metals' were off by as large a share or more. A small shift whose initial- and final-state parts nearly cancel can be off by a larger one. A member with unlike atoms of an element gives the sort that its note names. Unless the quantity names an element, that atom can be of another element from one member to the next, as the one that binds comes first. Outside metals each face has its own zero, its vacuum level, so a change of binding energy between faces includes that of their potentials, and spectra wouldn't show it as it stands. Members can differ in their site and coverage, and their own records have the known errors."], "members": [{"member": "bare Cu₂O(111)", "note": "1s of N, bonded to O of the surface; counted from free NF3's N bonded to 3 F; its own record has a doubt; its sort is unchecked against measurements. Its energy was slow to settle, probably as electrons drifted into a level that the hole pulls down, so every functional's value may include some or all of that transfer.", "r²SCAN": -7.43, "HSE06": -6.17}, {"member": "bare wurtzite ZnO(10-10)", "note": "1s of N in FN, bonded to F, and to O of the surface; counted from free NF3's N bonded to 3 F; its own record has a doubt; its sort is unchecked against measurements. Its energy was slow to settle, probably as electrons drifted into a level that the hole pulls down, so every functional's value may include some or all of that transfer. Its values, but for PBEsol's, are from a second start, which stops sooner, with less transfer of electrons, and where a transfer is real the first may be the better.", "r²SCAN": -6.4, "HSE06": -5.53, "PBEsol": -6.53}, {"member": "bare β-Ga₂O₃(010)", "note": "1s of N, bonded to O of the surface; counted from free NF3's N bonded to 3 F; its own record has a doubt; its sort is unchecked against measurements. Its energy was slow to settle, probably as electrons drifted into a level that the hole pulls down, so every functional's value may include some or all of that transfer. Its values, but for PBEsol's, are from a second start, which stops sooner, with less transfer of electrons, and where a transfer is real the first may be the better.", "r²SCAN": -4.73, "HSE06": -4.13, "PBEsol": -5.01}, {"member": "bare hexagonal La₂O₃(0001)", "note": "1s of N, bonded to 2 O and La of the surface; counted from free NF3's N bonded to 3 F; its own record has a doubt; its sort is unchecked against measurements. Its energy was slow to settle, as La₂O₃'s is without a hole too.", "r²SCAN": -7.03, "HSE06": -6.55, "PBEsol": -6.96}], "agreement": {"margin": 0.1, "all methods": {"on_each_member's_sign": {"agree": 4, "disagree": 0}, "on_each_pair's_order": {"agree": 5, "disagree": 1}}, "HSE06 against r²SCAN": {"on_each_member's_sign": {"agree": 4, "disagree": 0}, "on_each_pair's_order": {"agree": 5, "disagree": 1}, "mean_difference": 0.803, "mean_absolute_difference_as_percent_of_the_mean_size": 12.5, "mean_absolute_difference_in_changes_between_members_as_percent_of_their_mean_size": 29.9}, "PBEsol against r²SCAN": {"on_each_member's_sign": {"agree": 3, "disagree": 0}, "on_each_pair's_order": {"agree": 3, "disagree": 0}, "mean_difference": -0.113, "mean_absolute_difference_as_percent_of_the_mean_size": 2.6, "mean_absolute_difference_in_changes_between_members_as_percent_of_their_mean_size": 15.2}}}]}